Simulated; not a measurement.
{"title": "Diffusion of Ti through ZrC, by Zr vacancies", "series": ["Guests in ZrC, on the Zr site", "Ti in conducting carbides, on a metal's site"], "method": "Plane-wave PAW DFT in our DFT code, in a neutral periodic cell of the ideal crystal, of fixed size, at 0 K, with no zero-point energy or spin–orbit coupling. The learned potentials PET-MAD-S 1.6 and PET-OMat-S 1.0 proposed starting structures, and give none of the values. r²SCAN relaxed them with quicker settings: a 2×2×2 k-mesh, a smearing of 0.2 eV, coarser grids, larger cores for a host's late metals, and plane waves that fade out around 390 eV. r²SCAN's energies are single points at those structures, on a 5×5×5 mesh (interpolated from a coarser one) with that cutoff at 390 eV and a search for lower electronic and magnetic states, and are extrapolated from a smearing of 0.1 eV to none. PBEsol, RPBE and optB86b-vdW gave single points on the coarse mesh, with spin only where r²SCAN has moments and with those structures stretched to each one's own lattice, and take r²SCAN's correction for the mesh. HSE06 did likewise at r²SCAN's lattice, for r²SCAN's lowest form and highest saddle alone, though a hybrid on so coarse a mesh is unreliable in a conductor.", "search": "As the barrier was high, each potential led a search of its own. In the one that is kept, the potential found 96 forms and tried 291 paths between them. Over both, r²SCAN made 111 relaxations, screened the saddles that could matter by single points, and made 76 climbing-image elastic bands, from bent starts. No saddle's vibrations were calculated. The search allows one vacancy, within 6.0 Å of the guest, and at most one host atom on a wrong site, so it leaves out clusters of vacancies. This is diffusion through the perfect lattice, while in a real film grain boundaries are often much faster.", "definitions": "The migration barrier is the highest saddle of the lowest path found on which the guest can travel without end, over the defect's lowest form. The pair has to travel as a whole, so the vacancy must also get round the guest, or leave it and come back. A binding energy is positive where the two attract. The activation energies are the highest saddle over the lone guest on its site, with and without the cost of making the vacancy, and hold at low temperature while few guests are paired. But where a vacancy costs less than the binding energy, most guests on these sites are paired in equilibrium, so the one with equilibrium vacancies counts from the pair, and equals the migration barrier. Clusters aren't allowed for. A guest that prefers another sort of site has to pay that difference too. A removed host atom goes to a reservoir at either of two limits. Each is where the host meets that pure element (hexagonal close-packed Zr; diamond) or, if that comes first, where the other element's vacancies cost nothing. Each method has its own limits, which are named as in r²SCAN. These are outer bounds, which ignore antisites, the host's other compounds and any that the guest would form. A relaxation volume is by how much the defect would swell a free crystal, and directions are on the conventional cell's three axes.", "known_errors": "Against measurements, the main method's activation energies with equilibrium vacancies, taken at a pure element's chemical potential or midway between the two and not at these records' narrower limits, were 51% off on average (2.25 eV, and at worst 101% too high, for Mo in MoSi₂) for 10 cases in TiC, ZrC, NbC, NiAl, MoSi₂, TiSi₂, CoSi₂ and TiN, and 9 were too high. That misses our mark for the values. The other functionals erred alike. The cell's size and the search's limits explain a part. The rest, which wasn't tested, is probably that real samples are off stoichiometry, and diffuse by clusters of defects or along boundaries. So diffusion in a real film may be many decades faster. The barrier wasn't checked apart from the other terms. In tests, a final mesh 1.6 times as dense moved 9 barriers by 0.01 eV on average (0.4% of their size, and 0.03 eV at most), and 21 vacancies' formation energies by 0.03 eV on average (1.4% of their size, and 0.13 eV at most). Cells of twice the size moved 14 barriers by 0.09 eV on average (3.0% of their size, and 0.39 eV at most), and 12 vacancies' formation energies by 0.07 eV on average (2.3% of their size, and 0.29 eV at most). VASP in our DFT code's place moved 7 barriers by 0.01 eV on average (0.3% of their size, and 0.02 eV at most), and 4 vacancies' formation energies by 0.01 eV on average (0.3% of their size, and 0.02 eV at most). The search can miss a lower path or form. Of 53 routes that a test searched again, twice as hard and with other potentials, 4 ended with a saddle or a resting form over 0.1 eV lower, and 2 with one that much higher, by up to 23% of the barrier. Binding energies are less sure in proportion. The denser mesh moved 7 of them by 0.03 eV on average (9% of their size, and 0.06 eV at most), and the larger cells moved 10 by 0.04 eV (10%, and 0.14 eV at most).", "host": {"name": "ZrC", "structure": "rock salt", "space_group": "Fm-3m (225)", "r²SCAN lattice constants, Å": [4.712, 4.712, 4.712], "r²SCAN bulk modulus, GPa": 230, "supercell": "128 sites, at least 13.33 Å from their images", "formation energy, eV per atom": {"r²SCAN": -1.06, "PBEsol": -0.93, "RPBE": -0.92, "optB86b-vdW": -0.99}, "r²SCAN mean Bader charges, e": {"Zr": 2.0, "C": -2.0}, "r²SCAN chemical potentials, in eV from the pure elements'": {"Zr-rich (where C vacancies cost nothing)": {"Zr": -0.98, "C": -1.14}, "C-rich": {"Zr": -2.13, "C": 0.0}}}, "values": {"migration barrier, eV": {"r²SCAN": 5.03, "PBEsol": 5.25, "RPBE": 4.91, "optB86b-vdW": 4.88, "HSE06": 5.9}, "vacancy's formation energy, eV": {"against pure Zr": {"r²SCAN": 8.07, "PBEsol": 7.75, "RPBE": 7.06, "optB86b-vdW": 8.17}, "Zr-rich (where C vacancies cost nothing)": {"r²SCAN": 7.08, "PBEsol": 6.85, "RPBE": 6.09, "optB86b-vdW": 7.38}, "C-rich": {"r²SCAN": 5.94, "PBEsol": 5.88, "RPBE": 5.21, "optB86b-vdW": 6.19}}, "activation energy with equilibrium vacancies, eV": {"Zr-rich (where C vacancies cost nothing)": {"r²SCAN": 11.45, "PBEsol": 11.51, "RPBE": 10.41, "optB86b-vdW": 11.66}, "C-rich": {"r²SCAN": 10.31, "PBEsol": 10.54, "RPBE": 9.53, "optB86b-vdW": 10.47}}, "the lone vacancy": "It rebuilds itself, which gains 1.78 eV in r²SCAN with the quicker settings. Empty or shared sites: Zr, C, C. An atom of C lies off the sites, 1.35 Å from an atom of C. An atom of C lies off the sites, 1.35 Å from an atom of C.", "binding energy of the lowest pair, eV": {"r²SCAN": 0.66, "PBEsol": 0.59, "RPBE": 0.59, "optB86b-vdW": 0.6}, "activation energy at a fixed concentration of vacancies, eV": {"r²SCAN": 4.37, "PBEsol": 4.66, "RPBE": 4.32, "optB86b-vdW": 4.28}, "the path's highest hop that moves the guest": {"in which": "the guest moves 3.53 Å", "its top over the lowest pair, eV": {"r²SCAN": 5.03, "PBEsol": 5.25, "RPBE": 4.91, "optB86b-vdW": 4.84, "HSE06": 5.9}}, "directions": "That barrier is for travel in all three dimensions.", "agreement": "r²SCAN, PBEsol, RPBE and optB86b-vdW put the migration barrier from 4.88 to 5.25 eV, a spread of 7% of r²SCAN's value."}, "rates": {"about": "Each is log₁₀ of a rate in s⁻¹, as ν exp(−E/kT) with that functional's energy. ν is 6 THz, the frequency in a sine-shaped well of the limiting hop's r²SCAN height, length and mass. That leaves out the entropy and the number of equivalent hops, which can add two or more decades, and an error of 0.1 eV is 0.75 decades at 400 °C.", "one pair's passages over the highest saddle": {"100 °C": {"r²SCAN": -55.2, "PBEsol": -58.1, "RPBE": -53.5, "optB86b-vdW": -53.2}, "400 °C": {"r²SCAN": -24.9, "PBEsol": -26.5, "RPBE": -23.9, "optB86b-vdW": -23.8}, "800 °C": {"r²SCAN": -10.9, "PBEsol": -11.9, "RPBE": -10.3, "optB86b-vdW": -10.2}}}, "the lowest form, in r²SCAN": {"form": "The guest is on a site of Zr, 0.29 Å from its centre. Empty or shared sites: Zr (3.6 Å from the guest), C (4.3 Å from the guest), C (4.3 Å from the guest). An atom of C (2.2 Å from the guest) lies off the sites, 1.35 Å from an atom of C. An atom of C (4.9 Å from the guest) lies off the sites, 1.35 Å from an atom of C.", "guest's nearest atoms' distances, Å": {"C": [2.11, 2.11, 2.19, 2.34, 2.36, 2.39, 2.39]}, "guest's Bader charge, e": 1.75, "guest's Bader volume, Å³": 8.6, "guest's moment, μB": 0.0, "relaxation volume, Å³": -2.2, "atoms around the guest (x y z from it, Å)": "C 0.19 0.01 -2.10; C -2.10 0.01 0.19; C 1.55 0.01 1.55; C 0.18 -2.33 0.18; C 0.18 2.35 0.19; C 2.35 0.01 0.46; C 0.46 0.01 2.35; Zr -2.14 0.01 -2.14; Zr 0.18 -2.36 -2.16; Zr -2.16 -2.36 0.18; Zr 0.18 2.38 -2.16; Zr -2.16 2.38 0.18; Zr 2.53 0.01 -2.20; Zr -2.20 0.01 2.53; Zr 2.51 -2.38 0.11; Zr 0.11 -2.38 2.52; Zr 2.52 2.39 0.12; Zr 0.12 2.39 2.52"}, "the highest saddle, in r²SCAN": {"on a hop in which": "the guest moves 3.53 Å", "guest's nearest atoms' distances, Å": {"C": [1.84, 2.33, 2.34]}, "guest's Bader charge, e": 1.39, "guest's Bader volume, Å³": 12.9, "guest's moment, μB": 0.0, "relaxation volume, Å³": 2.0, "atoms around the guest (x y z from it, Å)": "C -0.08 1.21 -1.38; C -1.81 0.96 1.11; C -0.79 0.86 2.02; C 2.24 1.03 1.01; C 2.25 -1.18 -1.19; Zr 2.33 1.14 -1.31; Zr 2.43 -1.24 1.06; C -2.46 -1.18 -1.18; Zr -2.44 1.12 -1.31; Zr -2.59 -1.31 1.08; C -0.20 1.07 3.25"}, "path": {"about": "Energies here are r²SCAN's with the quicker settings, over form A, which is the lowest with the final ones. These hops can be repeated without end, and each round advances the guest by 1.67 Å along [0 1 1] on average.", "forms": {"A": {"energy, eV": 0.0, "form": "The guest is on a site of Zr, 0.29 Å from its centre. Empty or shared sites: Zr (3.6 Å from the guest), C (4.3 Å from the guest), C (4.3 Å from the guest). An atom of C (2.2 Å from the guest) lies off the sites, 1.35 Å from an atom of C. An atom of C (4.9 Å from the guest) lies off the sites, 1.35 Å from an atom of C."}, "B": {"energy, eV": 0.59, "form": "The guest is on a site of Zr, 0.31 Å from its centre. Empty or shared sites: Zr (3.6 Å from the guest), C (4.3 Å from the guest), C (5.6 Å from the guest). An atom of C (2.2 Å from the guest) lies off the sites, 1.35 Å from an atom of C. An atom of C (4.5 Å from the guest) lies off the sites, 1.34 Å from an atom of C."}, "C": {"energy, eV": 0.47, "form": "The guest is on a site of Zr, 0.21 Å from its centre. Empty or shared sites: C (2.6 Å from the guest), Zr (3.5 Å from the guest), C (5.4 Å from the guest). An atom of C (3.0 Å from the guest) lies off the sites, 1.35 Å from an atom of C. An atom of C (4.3 Å from the guest) lies off the sites, 1.35 Å from an atom of C."}, "D": {"energy, eV": 0.55, "form": "The guest is on a site of Zr, 0.19 Å from its centre. Empty or shared sites: C (2.5 Å from the guest), Zr (3.5 Å from the guest), C (5.4 Å from the guest). An atom of C (3.1 Å from the guest) lies off the sites, 1.5 Å from an atom of C. An atom of C (4.0 Å from the guest) lies off the sites, 1.5 Å from an atom of C."}, "E": {"energy, eV": 1.36, "form": "The guest is on a site of Zr, 0.25 Å from its centre. Empty or shared sites: C (2.6 Å from the guest), Zr (3.6 Å from the guest), C (4.3 Å from the guest), C (5.5 Å from the guest). An atom of C (3.0 Å from the guest) lies off the sites, 1.31 Å from an atom of C. An atom of C (4.0 Å from the guest) lies off the sites, 1.35 Å from an atom of C. An atom of C (4.4 Å from the guest) lies off the sites, 1.36 Å from an atom of C."}, "F": {"energy, eV": 3.39, "form": "The guest is on a site of Zr, 0.26 Å from its centre. Empty or shared sites: C (2.6 Å from the guest), Zr (3.6 Å from the guest), C (5.5 Å from the guest), C (5.5 Å from the guest). An atom of C (3.0 Å from the guest) lies off the sites, 1.35 Å from an atom of C. An atom of C (4.7 Å from the guest) lies off the sites, 1.27 Å from an atom of C. An atom of C (6.0 Å from the guest) lies off the sites, 1.27 Å from an atom of C."}, "G": {"energy, eV": 2.96, "form": "The guest is on a site of Zr, 0.24 Å from its centre. Empty or shared sites: C (2.6 Å from the guest), Zr (3.6 Å from the guest), C (5.4 Å from the guest). An atom of C (3.0 Å from the guest) lies off the sites, 1.35 Å from an atom of C. An atom of C (4.4 Å from the guest) lies off the sites, 1.53 Å from an atom of C."}, "H": {"energy, eV": 4.58, "form": "The guest is on a site of Zr, 0.21 Å from its centre. Empty or shared sites: C (2.5 Å from the guest), Zr (3.5 Å from the guest), Zr (4.9 Å from the guest), C (5.4 Å from the guest). An atom of C (3.0 Å from the guest) lies off the sites, 1.37 Å from an atom of C. An atom of Zr (3.7 Å from the guest) lies off the sites, 2.04 Å from an atom of C. An atom of C (4.6 Å from the guest) lies off the sites, 1.39 Å from an atom of C."}, "I": {"energy, eV": 4.25, "form": "The guest is on a site of Zr, 0.18 Å from its centre. Empty or shared sites: C (2.5 Å from the guest), Zr (3.5 Å from the guest), Zr (4.9 Å from the guest), C (5.4 Å from the guest). An atom of Zr (3.4 Å from the guest) lies off the sites, 2.14 Å from an atom of C. An atom of C (3.6 Å from the guest) lies off the sites, 1.49 Å from an atom of C. An atom of C (4.8 Å from the guest) lies off the sites, 1.34 Å from an atom of C."}, "J": {"energy, eV": 0.71, "form": "The guest is on a site of Zr, 0.19 Å from its centre. Empty or shared sites: C (2.5 Å from the guest), Zr (4.9 Å from the guest). An atom of C (5.0 Å from the guest) lies off the sites, 1.35 Å from an atom of C."}, "K": {"energy, eV": 0.86, "form": "The guest is on a site of Zr, 0.23 Å from its centre. Empty or shared sites: C (2.6 Å from the guest), Zr (3.4 Å from the guest). An atom of C (4.7 Å from the guest) lies off the sites, 1.34 Å from an atom of C."}, "L": {"energy, eV": 0.67, "form": "The guest is on a site of Zr, 0.25 Å from its centre. Empty or shared sites: C (2.6 Å from the guest), Zr (3.5 Å from the guest). An atom of C (4.2 Å from the guest) lies off the sites, 1.35 Å from an atom of C."}, "M": {"energy, eV": 2.72, "form": "The guest is on a site of Zr, 0.48 Å from its centre. Empty or shared sites: C (2.7 Å from the guest), Zr (3.4 Å from the guest). An atom of C (2.0 Å from the guest) lies off the sites, 1.5 Å from an atom of C."}, "N": {"energy, eV": 2.46, "form": "The guest is on a site of Zr, 0.04 Å from its centre. Empty site: Zr (3.3 Å from the guest)."}}, "hops": [{"from": "A", "to": "B", "in which": "an atom of C moves 2.85 Å and an atom of C moves 1.21 Å", "top, eV": 1.55}, {"from": "B", "to": "C", "in which": "an atom of C moves 2.91 Å and an atom of C moves 1.28 Å", "top, eV": 2.18}, {"from": "C", "to": "D", "in which": "an atom of C moves 0.48 Å and an atom of C moves 0.47 Å", "top, eV": 0.75}, {"from": "D", "to": "E", "in which": "an atom of C moves 1.33 Å and an atom of C moves 1.06 Å", "top, eV": 2.08}, {"from": "E", "to": "F", "in which": "an atom of C moves 2.75 Å and an atom of C moves 1.35 Å", "top, eV": 4.04}, {"from": "F", "to": "G", "in which": "an atom of C moves 2.13 Å", "top, eV": 4.32}, {"from": "G", "to": "H", "in which": "an atom of Zr moves 2.02 Å", "top, eV": 4.69}, {"from": "H", "to": "I", "in which": "an atom of C moves 0.72 Å and an atom of Zr moves 0.65 Å", "top, eV": 4.59}, {"from": "I", "to": "J", "in which": "an atom of C moves 2.12 Å", "top, eV": 5.02}, {"from": "J", "to": "I", "in which": "an atom of C moves 2.12 Å", "top, eV": 5.02}, {"from": "I", "to": "H", "in which": "an atom of C moves 0.72 Å and an atom of Zr moves 0.65 Å", "top, eV": 4.59}, {"from": "H", "to": "G", "in which": "an atom of Zr moves 2.02 Å", "top, eV": 4.69}, {"from": "G", "to": "F", "in which": "an atom of C moves 2.13 Å", "top, eV": 4.32}, {"from": "F", "to": "E", "in which": "an atom of C moves 2.75 Å and an atom of C moves 1.35 Å", "top, eV": 4.04}, {"from": "E", "to": "D", "in which": "an atom of C moves 1.33 Å and an atom of C moves 1.06 Å", "top, eV": 2.08}, {"from": "D", "to": "C", "in which": "an atom of C moves 0.48 Å and an atom of C moves 0.47 Å", "top, eV": 0.75}, {"from": "C", "to": "K", "in which": "an atom of C moves 2.41 Å and an atom of C moves 1.25 Å", "top, eV": 2.5}, {"from": "K", "to": "L", "in which": "an atom of C moves 1.29 Å", "top, eV": 2.82}, {"from": "L", "to": "M", "in which": "the guest moves 3.53 Å", "top, eV": 5.09}, {"from": "M", "to": "N", "in which": "an atom of C moves 2.0 Å", "top, eV": 4.25}, {"from": "N", "to": "L", "in which": "an atom of C moves 2.72 Å", "top, eV": 4.97}, {"from": "L", "to": "K", "in which": "an atom of C moves 1.29 Å", "top, eV": 2.82}, {"from": "K", "to": "C", "in which": "an atom of C moves 2.41 Å and an atom of C moves 1.25 Å", "top, eV": 2.5}, {"from": "C", "to": "B", "in which": "an atom of C moves 2.91 Å and an atom of C moves 1.28 Å", "top, eV": 2.18}, {"from": "B", "to": "A", "in which": "an atom of C moves 2.85 Å and an atom of C moves 1.21 Å", "top, eV": 1.55}]}, "run_times": ["r²SCAN relaxation of the perfect supercell, in our DFT code (128 atoms): 56 s on 16 vCPUs (AMD EPYC).", "r²SCAN single points at the full cutoff, on the fine mesh with a search for lower electronic states, and on the coarse mesh, in our DFT code (128 atoms): 667 s on 16 vCPUs (AMD EPYC).", "single points in PBEsol, RPBE, optB86b-vdW, in our DFT code (128 atoms): 83 s on 8 vCPUs (AMD EPYC).", "relaxations of a reference crystal or molecule in each functional, in our DFT code, 8 runs (2 to 8 atoms): 4 to 13 s each on 8 vCPUs (AMD EPYC).", "a search for forms and paths with the learned potential PET-OMat-S 1.0, which only proposes structures (127 atoms): 5,138 s on 8 vCPUs (AMD EPYC).", "a stretch of the search for the lowest path, which is many r²SCAN relaxations and elastic bands, in our DFT code, 2 runs (127 atoms): 1,065 to 2,689 s each on one H100.", "a search for forms and paths with the learned potential PET-MAD-S 1.6, which only proposes structures (127 atoms): 18,646 s on 8 vCPUs (AMD EPYC 9755).", "r²SCAN single points at the full cutoff, on the fine mesh with a search for lower electronic states, and on the coarse mesh, in our DFT code, 6 runs (127 to 128 atoms): 28 to 51 s each on one H100.", "single points in PBEsol, RPBE, optB86b-vdW, in our DFT code, 3 runs (127 to 128 atoms): 12 to 43 s each on one H100.", "single points in HSE06, in our DFT code (127 atoms): 38 s on one H100.", "a search for single sites' forms with the learned potential PET-OMat-S 1.0, which only proposes structures, 2 runs (127 to 128 atoms): 103 to 346 s each on 4 vCPUs (AMD EPYC).", "r²SCAN relaxations of one site, in our DFT code, 2 runs (127 to 128 atoms): 201 to 669 s each on 8 vCPUs (AMD EPYC)."]}